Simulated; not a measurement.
{"formula": "CrPd5", "space_group": "P-62m", "property": "orbital make-up of the electronic states", "method": {"name": "r²SCAN, with Löwdin's projections of the states", "program": "our DFT code", "known_error": "In our tests on 61 crystals, our DFT code and VASP agreed within 0.05 eV on a centre and 1 point on a share nine times in ten, but another choice of orbitals often changes a share by 10 to 60% of itself, and typically moves a centre by 0.1 eV, or by 0.3 for an early metal's d and 0.7 for a metal's p."}, "notes": ["Our DFT code projects the states on free atoms' orbitals, made orthogonal by Löwdin's method, and our own script averages over energy, so counts and shares are approximate.", "A shell's centre is the mean energy of the middle 80% of its filled states, over all its element's atoms, and its marks are the means around their 10% and 90% points. Its count includes its share of the bonds, so a formally empty shell has one too.", "Energies are from the Fermi level, and states are counted down to −12 eV, or −17 for Cr 3d. A shell may have gaps between its marks, so its centre is a mean and needn't be a level. Weight in a distant band can pull a mark far out, and the centre too.", "Densities of states are of both spins, and are converged to about 5%, except beside narrow peaks and in dips. Those at the Fermi level are averaged over about 0.1 eV, so beside a steep edge they take in its tail.", "The rest of the states lies in shells that aren't named, such as most elements' outer s, or in no orbital, as between the atoms. Most metals' empty p shells aren't projected on, so their neighbours' counts and shares take in part of that weight.", "The remaining notes are on the crystal's structure and ground state.", "r²SCAN puts the magnetic metals Cr, Fe and Co too low in energy beside many of their compounds, so one that has been made can seem unstable, most of all where that element is among its competing phases.", "r²SCAN can give a metal moments that are too large, or that the real one lacks, and can choose the wrong order."], "values": {"filled_shells": {"Cr 3d": {"electrons_per_atom": 4.7, "centre_eV": -1.81, "lower_mark_eV": -4.2, "upper_mark_eV": -0.2}, "Pd 4d": {"electrons_per_atom": 9.3, "centre_eV": -2.66, "lower_mark_eV": -4.6, "upper_mark_eV": -0.6}}, "states_at_the_fermi_level_per_eV_per_atom": 1.35, "mean_states_per_eV_per_atom_in_ranges_from_the_fermi_level": {"−1.5 to 0 eV": 1.61, "−0.3 to 0 eV": 1.73, "0 to 0.3 eV": 1.04, "0 to 1.5 eV": 0.46}, "shares_at_the_fermi_level_percent": {"Pd 4d": 71, "Cr 3d": 23, "the rest": 7}, "states_at_the_fermi_level_per_eV_per_atom_of_its_element": {"Cr 3d": 1.83, "Pd 4d": 1.14}}, "structure": {"cell": {"a": 4.755, "c": 4.553}, "sites": [["Cr", "1a", 0, 0, 0], ["Pd", "2c", "1/3", "2/3", 0], ["Pd", "3g", 0.3332, 0, 0.5]], "relaxed_in": "r²SCAN", "starting_structure": "a calculated one from the Alexandria database"}, "ground_state": {"method": "r²SCAN", "program": "our DFT code", "energy_above_hull_meV_per_atom": 37, "magnetic_order": "antiferromagnetic"}, "notes_on_the_results": {"notes": ["Within 1.5 eV of the Fermi level the density of states, per eV and atom and averaged over about 0.1 eV, is highest (2.04) at −0.60 eV. Within 1.5 eV of the Fermi level it is lowest (0.27) at +0.60 eV."]}, "run_times": {"this_property": ["Our DFT code, r²SCAN single point with density of states (12 atoms, 324 k-points, 2,048-point k-mesh for the density of states, spin-polarised): 42 s on 16 vCPUs (AMD EPYC)."]}}